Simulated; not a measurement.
{"property": "formation energy and charge levels of a defect in a 2D semiconductor or insulator", "host": "monolayer PdS₂ (pentagonal)", "formula": "PdS2", "defect": "an adatom of Ti", "symbol": "Ti_ad", "series": ["Adatoms on monolayer PdS₂, with what is put in changing", "Monolayers with Ti as an adatom, with the host changing"], "method": "Plane-wave PAW DFT in our DFT code, on a free-standing monolayer that repeats only in its plane, with no symmetry and no vibrations. r²SCAN+rVV10 made 147 rough relaxations in a cell of 48 sites at one k-point, from different sites, remade bonds, random moves and net spins, and from the lowest neutral shapes among 120 relaxations in the learned potential PET-MAD and in another. r²SCAN+rVV10 relaxed the lowest few at each charge in the main cell of 72 sites at Γ, and HSE06, which has no dispersion here, relaxed the lowest few of those, and each charge's shape at the next. r²SCAN+rVV10 also tried HSE06's lowest. rev-vdW-DF2 relaxed only r²SCAN+rVV10's lowest, or failing that HSE06's. Each of these three functionals has its own lattice, which is held. Forces were brought under 0.025 eV/Å. The charges from −2 to +2 were tried. The screened hybrid is a single point on HSE06's structure. It is r²SCAN with a share of exact exchange that follows the sheet's calculated screening, from 7% at short range to 100% at long range. Spin–orbit coupling is only in the values that name it, which are single points with any moment along the normal. Each listed charge's lowest state in the main cell was tested by our DFT code's search for lower electronic states. A charged cell is corrected to a lone defect by our own form of the dielectric-slab correction (after Komsa and others, Phys. Rev. X 4, 031044), with r²SCAN+rVV10's static polarisabilities and the far atoms' potentials. The large cell has 180 sites.", "lab_check_and_known_error": "This kind missed its lab check for levels, sites and ionisation energies, and passed it for the type of doping. The levels were measured by tunnelling in Mo and W dichalcogenides on substrates, while these sheets are free, and are themselves uncertain by 0.1 to 0.35 eV. With spin–orbit shifts added, HSE06's one-electron levels missed 21 measured depths by 0.30 eV on average (14% of the gap, against a mark of 10%), mostly by being shallower, and ordered 87% of clearly different pairs rightly. Its charge transition levels missed 12 by 0.29 eV (15%), the screened hybrid's by 0.27 (14%), and both ordered only 55% rightly. HSE06 had the measured type of doping in 24 of 26 cases, and the site, shape or spin in 10 of 14, some of them measured on thicker crystals, and two hosts' ionisation energies missed by 3% on average. Before doubtful measurements were set aside those were 25 of 29, 10 of 15 and, for three hosts, 6%. No formation energy was checked against a measurement. In r²SCAN+rVV10, and mostly in Mo and W dichalcogenides, a cell about twice as large moved formation energies and levels by 0.02 eV on average (under 1% of the mean energy or gap), though a shallow carrier's can move by 0.2. In that functional VASP repeated 49 formation energies to 0.02 eV on average (0.7% of their mean size), and 99 levels to under 0.01 eV (0.3% of the gap). In 59 cases from across this kind, a search with three times the starts found an HSE06 state that was over 0.1 eV lower (4% of a typical gap) at 10 of 195 charges, by up to 0.85 eV, though at none in a Mo or W dichalcogenide.", "definitions": "A defect counts as named while its guests stay near their sites and no other atom leaves its own by most of a bond. Other defects of the same atoms, such as swaps, weren't searched in full. Charge transition levels are thermodynamic, between the lowest shapes and spins found at each charge, and include the weakly screened energy of charging a sheet in vacuum. Of the band gaps, only the screened hybrid's and G₀W₀'s have that energy too, so a level just beyond another method's edge (a negative depth) can be inside a free sheet's gap. The screened hybrid's depths can be a few tenths of an eV too large, as its gap is mostly wider than G₀W₀'s and lacks spin–orbit coupling. A substrate or a dielectric would narrow the gap, and make donors and acceptors shallower. A carrier spreads over the cell if its mean weight on the outer half of the atoms is over 60% of that on all. A charge that is only such a carrier isn't counted, and a method that doesn't hold a charge has no value for its levels. A defect that is positive at mid-gap acts as a donor, and one that is negative as an acceptor, while a neutral one may still be a deep trap. There two charges are given where a level lies within 0.1 eV, and a neutral defect's spread carrier counts as given up. The screening length is 2π times the in-plane polarisability. One-electron levels are Kohn–Sham eigenvalues above that method's valence band, aligned by the far atoms with no charge correction. They're among the ten bands on either side of the last filled one, less those that spread over the cell. Without spin or spin–orbit coupling each holds two electrons. HSE06's solid reservoirs have r²SCAN+rVV10's cells, which are scaled to its own minimum unless they hold layers, chains or molecules. In a limit that is rich in one of the host's elements, the monolayer sets the other's, and no further compound is considered. A method in which the monolayer is unstable against its elements has no such limits. Heights count from the bent sheet, and nearest atoms are in Å from the defect's middle, with z along the normal. Moments are Hirshfeld's. A small v is a vacancy.", "notes": ["HSE06 suits metals poorly, so its formation energies that rest on metallic Pd are less sure, though the levels don't rest on that. In HSE06, r²SCAN+rVV10 and rev-vdW-DF2 that metal has a cohesion of about 3.0, 4.4 and 4.0 eV an atom.", "Ti_ad(+1) is counted, in r²SCAN+rVV10 and the runs that start from it, with another shape. There: One S lies 1.08 Å outwards and 0.56 Å sideways from a site of S, with 1 Ti at 2.21 Å and 2 Pd at 2.36 and 2.39 Å. From it, that site's other neighbours are 1 S at 3.72 Å. One Ti lies 0.50 Å beyond the sheet's outer plane of atoms, with 3 S at 2.21, 2.23 and 2.27 Å and 3 Pd at 2.69, 2.77 and 2.91 Å. Of the host's atoms, these have drawn apart: S–S from 2.10 to 3.02 Å. The sheet bends by 0.7 Å across the cell.", "Ti_ad(+1) bends or strains the whole cell, so its energy depends on the cell's size.", "Ti_ad(-1) bends or strains the whole cell, so its energy depends on the cell's size.", "Ti_ad(-2) bends or strains the whole cell, so its energy depends on the cell's size.", "Ti_ad(-2) fits the model of its charge poorly, so its correction is less sure.", "In HSE06 the level to the charge +2 lies well inside the valence band, and isn't listed."], "host_values": {"lattice_constants_Å": {"HSE06": [5.427, 5.524], "r²SCAN+rVV10": [5.407, 5.526], "rev-vdW-DF2": [5.435, 5.551]}, "bonds_in_HSE06_Å": {"S–S": [2.08], "Pd–S": [2.31, 2.32]}, "band_gap_eV": {"HSE06": 2.19, "screened hybrid": 2.76, "r²SCAN+rVV10": 1.44, "rev-vdW-DF2": 1.3, "r²SCAN+rVV10 with spin–orbit coupling": 1.41, "G₀W₀ from r²SCAN, on HSE06's structure": 2.49}, "valence_band_from_the_vacuum_eV": {"HSE06": -6.2, "screened hybrid": -6.53, "r²SCAN+rVV10": -5.75, "rev-vdW-DF2": -5.78, "r²SCAN+rVV10 with spin–orbit coupling": -5.75}, "static_screening_length_in_r²SCAN+rVV10_Å": 24.8, "formation_energy_eV_per_formula_unit": {"HSE06": -1.29, "r²SCAN+rVV10": -0.65, "rev-vdW-DF2": -0.58}}, "states": [{"charge": 1, "method": "HSE06", "net_spin_μB": 1, "structure": "One S lies 1.13 Å outwards and 0.69 Å sideways from a site of S, with 1 Ti at 2.23 Å and 2 Pd at 2.38 and 2.40 Å. From it, that site's other neighbours are 1 S at 3.91 Å. One Ti lies 0.34 Å outwards and 1.33 Å sideways from a site of S, with 3 S at 2.23, 2.26 and 2.56 Å and 4 Pd at 2.54, 2.85, 3.19 and 3.43 Å. The sheet bends by 0.6 Å across the cell.", "largest_moments_μB": ["Ti 0.95"], "Bader_charges_e": ["S -0.69", "Ti +1.62"], "charge_correction_eV": 0.75, "nearest_atoms": ["S 0.80 -0.41 2.03", "Ti -1.02 0.44 1.05", "Pd 2.37 0.53 0.52", "S -0.93 1.26 -1.05", "Pd -0.14 -2.26 0.83", "Pd -3.14 0.66 -0.33", "S -2.24 -1.53 -0.03", "S 2.03 -2.97 1.16", "S 1.70 2.75 0.86", "Pd -0.38 3.34 -0.10", "S 2.89 -1.62 -0.18"], "next_states_found": [{"higher_by_eV": {"HSE06": 0.36}, "net_spin_μB": 1, "structure": "One S lies 1.09 Å outwards and 0.60 Å sideways from a site of S, with 1 Ti at 2.19 Å and 2 Pd at 2.37 Å. From it, that site's other neighbours are 1 S at 3.71 Å. One Ti lies 0.52 Å beyond the sheet's outer plane of atoms, with 3 S at 2.19, 2.22 and 2.24 Å and 4 Pd at 2.71, 2.83, 2.92 and 3.58 Å. Of the host's atoms, these have drawn apart: S–S from 2.08 to 3.04 Å. The sheet bends by 0.6 Å across the cell."}, {"higher_by_eV": {"HSE06": 0.45}, "net_spin_μB": 1, "structure": "One S lies 1.58 Å outwards and 0.66 Å sideways from a site of S, with 1 Ti at 2.14 Å and 1 Pd at 2.40 Å. From it, that site's other neighbours are 1 S at 3.67 Å and 1 Pd at 3.73 Å. One Ti lies 0.32 Å outwards and 0.98 Å sideways from a site of S, with 3 S at 2.14, 2.24 and 2.82 Å and 3 Pd at 2.45, 2.69 and 3.26 Å. The sheet bends by 0.3 Å across the cell."}]}, {"charge": 0, "method": "HSE06", "net_spin_μB": 0, "structure": "One S lies 0.97 Å outwards and 0.72 Å sideways from a site of S, with 1 Ti at 2.27 Å and 2 Pd at 2.29 and 2.36 Å. From it, that site's other neighbours are 1 S at 3.39 Å. One S lies 1.39 Å outwards and 0.75 Å sideways from a site of S, with 1 Ti at 2.14 Å and 1 Pd at 2.34 Å. From it, that site's other neighbours are 1 S at 3.60 Å. One Pd lies 0.30 Å along the normal and 1.36 Å sideways from a site of Pd, with 3 S at 2.29 Å, 1 Ti at 2.71 Å and 1 Pd at 2.88 Å. From it, that site's other neighbours are 1 S at 3.12 Å. One Ti lies 0.19 Å inwards and 0.61 Å sideways from a site of S, with 4 S at 2.14, 2.27, 2.29 and 2.66 Å and 3 Pd at 2.71, 2.92 and 3.05 Å. The sheet bends by 0.5 Å across the cell.", "Bader_charges_e": ["S -0.58", "S -0.63", "Pd +0.23", "Ti +1.76"], "nearest_atoms": ["S 0.27 1.17 1.60", "S 1.75 -1.79 2.26", "Pd -1.50 0.59 0.26", "Ti 0.80 -0.81 0.60", "S -1.18 -2.51 0.10", "S -1.64 2.61 -0.80", "S 2.43 -0.08 -0.83", "S -3.33 0.03 -1.02", "Pd 1.87 -3.52 0.68", "Pd 1.89 2.01 0.10", "Pd -3.84 2.17 -0.27", "S 1.21 4.15 0.70", "S -4.25 -1.10 0.46", "S 3.87 -2.87 -0.31", "S -0.33 -4.07 1.23", "Pd -0.96 4.72 0.02", "Pd 4.52 -0.69 0.03"], "next_states_found": [{"higher_by_eV": {"HSE06": 0.59}, "net_spin_μB": 0, "structure": "One S lies 1.59 Å outwards and 0.74 Å sideways from a site of S, with 1 Ti at 2.15 Å and 1 Pd at 2.38 Å. From it, that site's other neighbours are 1 Pd at 3.72 Å and 1 S at 3.76 Å. One Ti lies 0.27 Å outwards and 0.86 Å sideways from a site of S, with 3 S at 2.15, 2.26 and 2.84 Å and 3 Pd at 2.34, 2.75 and 3.17 Å. The sheet bends by 0.3 Å across the cell."}, {"higher_by_eV": {"HSE06": 0.81}, "net_spin_μB": 0, "structure": "One S lies 1.45 Å outwards and 0.57 Å sideways from a site of S, with 1 Ti at 2.18 Å and 1 Pd at 2.37 Å. From it, that site's other neighbours are 1 Pd at 3.69 Å and 1 S at 3.77 Å. One Ti lies 0.59 Å inwards and 0.16 Å sideways from a site of S, with 4 S at 2.18, 2.27, 2.83 and 3.11 Å and 3 Pd at 2.32, 2.55 and 3.41 Å. The sheet bends by 0.4 Å across the cell."}]}, {"charge": -1, "method": "HSE06", "net_spin_μB": 1, "structure": "One S lies 1.49 Å outwards and 0.60 Å sideways from a site of S, with 1 Ti at 2.17 Å and 1 Pd at 2.35 Å. From it, that site's other neighbours are 1 S at 3.71 Å. One Pd lies 0.17 Å along the normal and 1.27 Å sideways from a site of Pd, with 4 S at 2.29 (×2), 2.35 and 2.40 Å, 1 Ti at 2.77 Å and 1 Pd at 2.97 Å. One S lies 0.27 Å inwards and 0.96 Å sideways from a site of S, with 1 Ti at 2.36 Å and 2 Pd at 2.40 and 2.57 Å. From it, that site's other neighbours are 1 S at 3.11 Å. One Ti lies 0.20 Å inwards and 0.60 Å sideways from a site of S, with 4 S at 2.17, 2.26, 2.34 and 2.36 Å and 3 Pd at 2.77, 2.91 and 3.18 Å. Of the host's atoms, these have drawn apart: S–S from 2.08 to 3.33 Å. The sheet bends by 0.8 Å across the cell.", "largest_moments_μB": ["S 0.64", "S 0.09", "Pd 0.07", "Pd 0.07"], "Bader_charges_e": ["S -0.71", "Pd +0.29", "S -0.74", "Ti +1.80"], "charge_correction_eV": 0.79, "nearest_atoms": ["S 1.82 -0.82 2.48", "Pd -1.19 1.45 -0.29", "S -0.96 -0.95 -0.20", "Ti 1.00 0.04 0.66", "Pd -3.20 -2.20 -0.01", "S 2.72 0.74 -0.76", "S 0.38 2.13 1.25", "S -3.19 1.06 -1.33", "Pd 2.09 -2.64 1.03", "S -1.46 3.64 -1.09", "S -2.53 -4.43 -0.35", "S -0.01 -3.30 1.60", "Pd -3.61 3.15 -0.42", "S 4.09 -1.93 -0.02", "Pd 2.15 2.91 -0.05", "S -4.00 -0.07 0.22", "Pd 4.79 0.25 0.19"], "next_states_found": [{"higher_by_eV": {"HSE06": 0.71}, "net_spin_μB": 1, "structure": "One S lies 1.54 Å outwards and 0.84 Å sideways from a site of S, with 1 Ti at 2.19 Å and 1 Pd at 2.39 Å. From it, that site's other neighbours are 1 Pd at 3.90 Å and 1 S at 4.01 Å. One Ti lies 0.20 Å inwards and 0.48 Å sideways from a site of S, with 3 S at 2.19, 2.30 and 2.73 Å and 4 Pd at 2.38, 2.78, 3.02 and 3.31 Å. The sheet bends by 0.4 Å across the cell."}]}, {"charge": -2, "method": "HSE06", "net_spin_μB": 0, "structure": "One S lies 1.54 Å outwards and 0.51 Å sideways from a site of S, with 1 Ti at 2.18 Å and 1 Pd at 2.35 Å. From it, that site's other neighbours are 1 S at 3.74 Å. One Pd lies 0.24 Å along the normal and 1.27 Å sideways from a site of Pd, with 4 S at 2.29, 2.31, 2.36 and 2.38 Å, 1 Ti at 2.83 Å and 1 Pd at 2.97 Å. One S lies 0.23 Å inwards and 0.99 Å sideways from a site of S, with 1 Ti at 2.32 Å and 2 Pd at 2.38 and 2.54 Å. From it, that site's other neighbours are 1 S at 3.42 Å. One Ti lies 0.17 Å inwards and 0.63 Å sideways from a site of S, with 4 S at 2.18, 2.28, 2.32 and 2.37 Å and 3 Pd at 2.83, 2.90 and 3.26 Å. Of the host's atoms, these have drawn apart: S–S from 2.08 to 3.37 Å. The sheet bends by 1.1 Å across the cell.", "Bader_charges_e": ["S -0.75", "Pd +0.30", "S -0.73", "Ti +1.81"], "charge_correction_eV": 3.11, "nearest_atoms": ["S 1.74 -0.79 2.65", "Pd -1.13 1.45 -0.42", "S -0.95 -0.91 -0.21", "Ti 0.97 -0.03 0.76", "S 2.75 0.69 -0.63", "Pd -3.14 -2.17 0.03", "S 0.37 2.12 1.20", "S -3.12 1.05 -1.48", "Pd 2.11 -2.65 1.26", "S -1.39 3.65 -1.23", "S -2.42 -4.42 -0.17", "Pd -3.56 3.16 -0.59", "S 4.10 -1.93 0.18", "S -3.95 -0.04 0.10", "S 0.05 -3.41 1.91", "Pd 2.19 2.89 -0.04", "Pd 4.83 0.24 0.31"]}], "lowest_neutral_shapes_of_the_search": [{"method": "r²SCAN+rVV10, roughly, in the small cell", "above_the_lowest_eV": 0.0, "net_spin_μB": 0, "structure": "One S lies 1.58 Å outwards and 0.75 Å sideways from a site of S, with 1 Ti at 2.17 Å and 1 Pd at 2.38 Å. From it, that site's other neighbours are 1 Pd at 3.73 Å and 1 S at 3.77 Å. One Ti lies 0.24 Å outwards and 0.87 Å sideways from a site of S, with 3 S at 2.17, 2.27 and 2.85 Å and 3 Pd at 2.35, 2.70 and 3.16 Å. The sheet bends by 0.3 Å across the cell."}, {"method": "r²SCAN+rVV10, roughly, in the small cell", "above_the_lowest_eV": 0.24, "net_spin_μB": 0, "structure": "One S lies 1.34 Å outwards and 0.73 Å sideways from a site of S, with 1 Ti at 2.18 Å and 1 Pd at 2.39 Å. From it, that site's other neighbours are 1 Pd at 3.71 Å and 1 S at 3.83 Å. One Ti lies 0.63 Å inwards and 0.18 Å sideways from a site of S, with 4 S at 2.18, 2.27, 3.03 and 3.15 Å and 4 Pd at 2.32, 2.57, 3.26 and 3.29 Å. The sheet bends by 0.4 Å across the cell."}, {"method": "r²SCAN+rVV10, roughly, in the small cell", "above_the_lowest_eV": 0.24, "net_spin_μB": 0, "structure": "One S lies 1.48 Å outwards and 0.58 Å sideways from a site of S, with 1 Ti at 2.19 Å and 1 Pd at 2.39 Å. From it, that site's other neighbours are 1 Pd at 3.74 Å and 1 S at 3.80 Å. One Ti lies 0.57 Å inwards and 0.14 Å sideways from a site of S, with 4 S at 2.19, 2.28, 2.87 and 3.15 Å and 3 Pd at 2.32, 2.53 and 3.34 Å. The sheet bends by 0.4 Å across the cell."}, {"method": "r²SCAN+rVV10, roughly, in the small cell", "above_the_lowest_eV": 0.27, "net_spin_μB": 0, "structure": "One S lies 1.19 Å outwards and 0.63 Å sideways from a site of S, with 1 Ti at 2.22 Å and 2 Pd at 2.37 and 2.40 Å. From it, that site's other neighbours are 1 S at 3.88 Å. One Ti lies 0.47 Å outwards and 1.37 Å sideways from a site of S, with 3 S at 2.22, 2.24 and 2.26 Å and 4 Pd at 2.71, 2.77, 2.87 and 3.45 Å. Of the host's atoms, these have drawn apart: S–S from 2.10 to 3.07 Å. The sheet bends by 0.5 Å across the cell."}], "run_times": ["r²SCAN+rVV10 single point in our DFT code (48 atoms): 17 s on 4 vCPUs (AMD EPYC).", "r²SCAN+rVV10 rough relaxations of the search, up to eight in turn, in our DFT code, 27 runs (49 atoms): 138 to 4,116 s each on 4 vCPUs (AMD EPYC, Intel Xeon).", "relaxations with a learned potential, and not DFT (49 atoms): 21 s on one shared H100.", "relaxations with the learned potential PET-MAD, and not DFT (49 atoms): 151 s on 16 vCPUs (Intel Xeon).", "r²SCAN+rVV10 single point in our DFT code, 7 runs (72 to 73 atoms): 18 to 118 s each on 16 vCPUs (AMD EPYC, Intel Xeon).", "r²SCAN+rVV10 relaxation in our DFT code, 16 runs (73 atoms): 60 to 389 s each on 16 vCPUs (AMD EPYC, AMD EPYC 9755, Intel Xeon).", "HSE06 single point in our DFT code (72 atoms): 10 s on one H200.", "HSE06 relaxation in our DFT code, 18 runs (73 atoms): 102 to 1,531 s each on 16 vCPUs (AMD EPYC, AMD EPYC 9755, Intel Xeon).", "HSE06 search for a lower electronic state in our DFT code, 5 runs (73 atoms): 392 to 887 s each on 32 vCPUs (AMD EPYC 9755, Intel Xeon).", "r²SCAN+rVV10 search for a lower electronic state in our DFT code, 6 runs (73 atoms): 134 to 865 s each on 16 vCPUs (Intel Xeon).", "screened hybrid single point in our DFT code (72 atoms): 20 s on one H100.", "screened hybrid single point with a search for a lower electronic state in our DFT code, 5 runs (73 atoms): 28 to 62 s each on one H100.", "rev-vdW-DF2 single point in our DFT code (72 atoms): 16 s on 16 vCPUs (AMD EPYC).", "rev-vdW-DF2 relaxation with a search for a lower electronic state in our DFT code, 5 runs (73 atoms): 43 to 157 s each on 16 vCPUs (AMD EPYC, Intel Xeon).", "r²SCAN+rVV10 spin–orbit single point in our DFT code (72 atoms): 13 s on one H100.", "r²SCAN+rVV10 spin–orbit single point with a search for a lower electronic state in our DFT code, 5 runs (73 atoms): 14 to 22 s each on one H100.", "r²SCAN+rVV10 single point in our DFT code (180 atoms): 10 s on one H200.", "r²SCAN+rVV10 relaxation in our DFT code, 5 runs (181 atoms): 18 to 35 s each on one H100."]}